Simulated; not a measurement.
{"formula": "BaDyCuTe3", "space_group": "Cmcm", "property": "dielectric response", "method": {"name": "r²SCAN perturbation theory for the field, and r²SCAN+rVV10 finite displacements for the vibrations, at 0 K", "program": "our DFT code", "known_error": "In our tests against measurements, in r²SCAN, electronic permittivities over 5, in transition metals' compounds, were typically 16% too high (12 crystals), and static ones under 20 in those compounds were 13% off (10, mostly measured at room temperature), but no tested crystal had 4f in the core without being an oxide."}, "notes": ["In our tests on crystals that have gaps under 1.5 eV and no Pb or Bi, the electronic permittivity was up to 40% off.", "Our six compounds of Cu had electronic permittivities 15 to 38% too high.", "The indices and the reflectance, at normal incidence, hold well below the gap and above the vibrations, and the polarisability is by Clausius and Mossotti's relation. A single permittivity is a mean over directions, and the single index and the reflectance follow from the mean electronic permittivity. The principal indices are listed lowest first, and the birefringence is their spread.", "Tensors have x along a and y in the plane of a and b, and a Born tensor is that of the atom at its site's listed position, with a row for each direction of the field. An element's sites are numbered in the structure's order.", "The listed frequencies are harmonic, at Γ and transverse, with each degenerate set given once. Stability away from Γ wasn't calculated.", "The values leave out spin–orbit coupling.", "The remaining notes are on the crystal's structure and ground state.", "Dy is calculated as trivalent, with its 4f electrons held in the core, so their moment and levels are left out. Its PAW file is pslibrary's, regenerated with an added f projector that was set by agreement with VASP.", "r²SCAN+rVV10 puts Cu's and Ag's filled d levels too high, so such a compound's gap is typically 0.6 to 1.1 eV too narrow, and can close.", "With spin–orbit coupling a gap in r²SCAN+rVV10 is usually too narrow, so it needn't be nearer the real one than the gap without.", "The ground state's values with spin–orbit coupling are our DFT code's without it, plus the changes that VASP finds in r²SCAN, since our DFT code can't add it with our PAW files that hold 4f electrons in the core."], "caution": "Some of these results are doubtful; see the notes after them.", "structure": {"cell": {"a": 4.401, "b": 14.794, "c": 11.325}, "sites": [["Ba", "4c", 0, 0.2507, 0.25], ["Dy", "4a", 0, 0, 0], ["Cu", "4c", 0, 0.5331, 0.25], ["Te", "4c", 0, 0.9305, 0.25], ["Te", "8f", 0, 0.3628, 0.5609]], "relaxed_in": "r²SCAN+rVV10", "starting_structure": "a calculated one from the Materials Project"}, "values": {"static_permittivity": 15.8, "electronic_permittivity": 8.18, "ionic_permittivity": 7.6, "refractive_index": 2.86, "principal_refractive_indices": [2.732, 2.921, 2.924], "birefringence": 0.192, "reflectance_below_the_gap": 0.232, "electronic_polarisability_Å3_per_formula_unit": 31.0, "static_permittivity_tensor": [[16.1, 0, 0], [0, 13.5, 0], [0, 0, 17.7]], "electronic_permittivity_tensor": [[8.53, 0, 0], [0, 7.46, 0], [0, 0, 8.55]], "born_charges_e": [{"site": "Ba", "mean": 2.98, "tensor": [[2.62, 0, 0], [0, 3.64, 0], [0, 0, 2.68]]}, {"site": "Dy", "mean": 3.86, "tensor": [[4.53, 0, 0], [0, 2.37, 0.3], [0, 0.34, 4.68]]}, {"site": "Cu", "mean": 0.52, "tensor": [[0.61, 0, 0], [0, 0.42, 0], [0, 0, 0.55]]}, {"site": "Te1", "mean": -2.41, "tensor": [[-1.95, 0, 0], [0, -1.96, 0], [0, 0, -3.32]]}, {"site": "Te2", "mean": -2.48, "tensor": [[-2.91, 0, 0], [0, -2.23, 0.27], [0, 0.41, -2.3]]}], "infrared_active_frequencies_cm-1": [34, 49, 55, 72, 83, 85, 87, 108, 113, 124, 125, 129, 143, 143, 151, 152], "permittivity_that_each_adds": [0.35, 0.27, 0.67, 0.42, 0.0, 0.61, 0.93, 0.06, 1.94, 0.92, 0.24, 0.32, 0.26, 0.05, 0.45, 0.12], "other_optical_frequencies_cm-1": [43, 45, 55, 57, 69, 75, 77, 102, 108, 109, 119, 125, 127, 129, 138, 142, 145], "highest_polar_longitudinal_frequency_cm-1": 173}, "ground_state": {"method": "r²SCAN+rVV10", "program": "our DFT code", "energy_above_hull_meV_per_atom": 0, "magnetic_order_without_4f_moments": "none"}, "notes_on_the_results": {"notes": ["The least direct gap is only 1.04 eV in r²SCAN+rVV10, whose gaps are usually too narrow, so the electronic permittivity and the figures that grow with it may be too large. In our tests r²SCAN's ε∞ was 7% above measurement in GaAs, but 29% in Cu₂O, whose band edge has d states.", "Of the 7.60 that the ions add to the mean permittivity, 1.94 comes from the vibration at 113 cm⁻¹ (kinetic energy 57% Te, 31% Dy and 12% Ba), 0.93 from that at 87 cm⁻¹ (58% Ba, 31% Te and 12% Dy) and 0.92 from that at 124 cm⁻¹ (39% Te, 38% Dy and 21% Cu). The lowest vibration that adds 0.1 or more is at 34 cm⁻¹ (41% Te, 33% Dy and 25% Ba), and adds 0.35. The polar vibrations' mean frequency, weighted by what each adds and taken over inverse squares, is 79 cm⁻¹.", "The lowest optical vibration's kinetic energy is 41% Te, 33% Dy and 25% Ba, and the highest one's 39% Cu, 32% Te and 28% Dy.", "The structure's symmetry forbids piezoelectricity.", "The remaining notes are on the crystal's structure and ground state.", "The ground state's band edges weren't searched for again with spin–orbit coupling, so its gap with that may be too wide."]}, "run_times": {"this_property": ["Our DFT code, r²SCAN+rVV10 finite-difference Γ-point phonons with their ground state (12 atoms, 80 k-points): 7.4 min on 16 vCPUs (AMD EPYC).", "Our DFT code, r²SCAN DFPT permittivity and Born charges with their ground state (12 atoms, 80 k-points, 320-point k-mesh for the field's response in a reduced basis): 5.9 min on 16 vCPUs (AMD EPYC).", "Together these used 3.6 vCPU-hours."]}}